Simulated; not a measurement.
{"formula": "RhAsTe", "space_group": "P2_13", "property": "refractive index and optical absorption", "method": {"name": "r²SCAN by independent particles, moved to HSE06's gap, without excitons, local fields, phonons or spin–orbit coupling", "program": "dft", "known_error": "In our tests on 54 crystals with direct gaps over 1.2 eV, it missed the refractive index measured below the gap by 3% on average, while Abbe numbers were about a quarter too high, and absorption near the edge was often only half the measured."}, "notes": ["If p, d or f levels of Te form a band edge, spin–orbit coupling mixes them, which can brighten a weak or forbidden transition, though not one that parity forbids.", "The onsets share the error of HSE06's gap. In our tests on 13 compounds of Ru, Rh or Os without moments, to which it gave under 2.3 eV, HSE06's gap was always wider than the measured one, by 0.35 eV on average.", "Coordinates of k are in the reciprocal axes of the conventional cell."], "caution": "Some of these results are doubtful; see the notes after them.", "structure": {"cell": {"a": 6.204}, "sites": [["Rh", "4a", 0.2608, 0.2608, 0.2608], ["As", "4a", 0.8721, 0.8721, 0.8721], ["Te", "4a", 0.6281, 0.6281, 0.6281]], "relaxed_in": "r²SCAN", "starting_structure": "a calculated one from the Alexandria database"}, "values": {"refractive_index_at_long_wavelengths": 4.46, "electronic_permittivity": 19.9, "refractive_index_at_589_nm": 5.86, "abbe_number": null, "onset_of_direct_absorption_at_1_per_μm_eV": 1.38, "onset_above_band_gap_eV": 0.36, "onset_of_direct_absorption_at_10_per_μm_eV": 1.6, "direct_absorption_at_589_nm_per_μm": 43, "efficiency_of_an_ideal_solar_cell_0.5_μm_thick_by_direct_absorption_percent": 22.0}, "ground_state": {"method": "r²SCAN", "program": "dft", "energy_above_hull_meV_per_atom": 8, "magnetic_order": "none"}, "notes_on_the_results": {"notes": ["Every transition is moved up by 0.30 eV, which makes the least direct gap 1.38 eV, as in HSE06. The band gap in HSE06 is 1.02 eV, and without phonons nothing is absorbed between the two.", "The transition across r²SCAN's least direct gap, at a point near k = (0.25, 0.03, 0.07), is weak: its Kane energy 2|p|²/m is 0.33 eV, as a mean over polarisations. The first transition at that point whose mean Kane energy is 1 eV or more lies 1.19 eV higher.", "Up to 8 eV, the mean ε₂, smoothed, has a peak of 30 at 2.5 eV.", "Light of 589 nm lies above the direct gap, so the index there is the real part of a complex one, which we haven't tested and which can change fast with the wavelength. The index doesn't rise from 656 nm to 486, where it is 6.15 and 5.22, so it has no Abbe number.", "Sunlight (AM1.5G) offers 47.3 mA/cm² above the band gap of 1.02 eV, of which a film 500 nm thick on a mirror, with no reflection at its front, absorbs 33.4 by direct transitions. With only the radiative loss of a perfect absorber with that gap, a film's efficiency would be 22.0%. With so indirect a gap a real film also absorbs with a phonon's help, as silicon does, and could be far more efficient.", "Spin–orbit coupling, which is left out, narrows the band gap by 0.05 eV, but hardly changes the least direct one.", "The remaining notes are on the crystal's structure and ground state.", "The crystal lies 8 meV per atom above another structure of this formula, one built by analogy in space group Pbca.", "Without spin–orbit coupling, a narrow gap in r²SCAN of a compound of Sb, Te, Hg or Tl can be too wide as well as too narrow."]}, "run_times": {"this_property": ["HSE06 single point with band energies (12 atoms, 54 k-points, bands at 4 k-points): 61 s on 16 vCPUs (AMD EPYC).", "HSE06 single point (12 atoms, 54 k-points): 32 s on 16 vCPUs (AMD EPYC).", "r²SCAN single point with independent-particle optics, 2 runs (12 atoms, 128 k-points): 24 s (1 k-point for the optics, 38 empty bands) and 5.6 min (67 empty bands) on 4 vCPUs (AMD EPYC).", "Together these used 49 vCPU-minutes."]}}